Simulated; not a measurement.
{"material": "amorphous B₀.₇Y₀.₃O₁.₅ on GaN", "family": "amorphous insulators on GaN and silicon carbide", "design": {"channel": "GaN", "host": "B", "guest": "Y", "share": 0.3, "nitrogen": 0}, "what": "one periodic stack of amorphous B₀.₇Y₀.₃O₁.₅ and GaN(0001), with two interfaces", "formula": "Ga120Y15B35H18N120O84", "method": "Quenched from the melt with the learned potential PET-MAD, and partly relaxed in r²SCAN with the channel's inner planes held. The barriers use this stack's line-up, HSE06 edges for the channel, and dielectric-dependent PBE0 edges for the vibrating glass. The channel is two mirrored halves, whose backs are capped with hydrogen and face each other across a gap.", "check_against_measurements": {"summary": "Barriers for holes were compared with 18 photoemission values from three groups, mostly of simple oxides on GaN. A change of insulator within one group's values was 0.63 eV off, against 1.03 eV for predicting no change, but among the metal oxides alone it was hardly better than predicting no change. Barriers for electrons failed the same check (1.6 eV off, no better than no change), and oxynitrides, the interface's own dipole and the other properties are unchecked.", "properties": {"barrier for holes": {"bar": "missed, with an error in a change of 0.63 eV, where 0.5 was allowed and predicting no change gives 1.03", "least_change_taken_as_resolved": "0.65 eV"}}, "failed": {"barrier for electrons": "an error in a change of 1.63 eV, against a bar of 0.50 and 1.60 for predicting no change"}}, "known_limit": "Against 12 measured cases on GaN and SiC, ten of this method's conduction edges were within about 0.8 eV, as often high as low. MgO's was about 3 eV too low, and that of an oxide of Al and Ti 1.5 eV too high. So a change in the barrier for electrons between insulators was no better than predicting none.", "caveats": ["By our own rule, a cell is partly crystallised if its cations' strongest Bragg peak is over half a perfect crystal's. Glassy ones have 0.15 to 0.4 of it, and some lie between.", "The hybrid's gaps of these glasses can miss those of real films by about 2 eV either way. Silica's is 9.9 eV against a measured 8.9 (Afanas'ev and Stesmans, 2000), and MgO's barriers on GaN are 2.3 eV for holes and 0.1 for electrons, against a measured 1.2 and 2.8 (Supardan and colleagues, 2019)."], "quench_ps": 14.1, "partly_crystallised": false, "strongest_bragg_peak_of_the_cations": 0.169, "barriers_ev": {"electrons": 3.195, "holes": 1.753}, "r2scan_gap_at_one_k_point_ev": 2.267, "largest_force_left_ev_angstrom": 0.143, "structure_from_learned_potential": {"lattice_angstrom": [[9.567, 5.524, 0.0], [-9.567, 5.524, 0.0], [0.0, 0.0, 46.929]], "sites_fractional": [["Ga", 0.0056, 0.4994, 0.5968], ["Ga", 0.1665, 0.8351, 0.5953], ["Ga", 0.9962, 0.9988, 0.6006], ["Ga", 0.1652, 0.3368, 0.5962], ["Ga", 0.3348, 0.6676, 0.5977], ["Ga", 0.3297, 0.1599, 0.5964], ["Ga", 0.4967, 0.5038, 0.5984], ["Ga", 0.6616, 0.8278, 0.5968], ["Ga", 0.5009, 0.9993, 0.5976], ["Ga", 0.6659, 0.3382, 0.5987], ["Ga", 0.8298, 0.6609, 0.5993], ["Ga", 0.834, 0.17, 0.5978], ["N", 0.1695, 0.67, 0.5835], ["N", 0.3357, 0.9993, 0.5827], ["N", 0.1626, 0.1645, 0.5854], ["N", 0.3324, 0.5016, 0.5828], ["N", 0.4998, 0.835, 0.5833], ["N", 0.4948, 0.3333, 0.5853], ["N", 0.6671, 0.663, 0.5837], ["N", 0.8304, 0.9989, 0.5856], ["N", 0.6655, 0.1701, 0.5853], ["N", 0.8372, 0.4994, 0.5846], ["N", 0.9949, 0.8322, 0.5855], ["N", 0.9983, 0.3318, 0.5825], ["Ga", 0.1676, 0.6669, 0.5423], ["Ga", 0.3343, 1.0, 0.5418], ["Ga", 0.1654, 0.166, 0.543], ["Ga", 0.3337, 0.5006, 0.5421], ["Ga", 0.4997, 0.8335, 0.5423], ["Ga", 0.4995, 0.3339, 0.5431], ["Ga", 0.6668, 0.6657, 0.5426], ["Ga", 0.8332, 1.0, 0.5433], ["Ga", 0.6666, 0.1674, 0.5431], ["Ga", 0.8341, 0.5001, 0.5429], ["Ga", 0.9982, 0.8331, 0.5432], ["Ga", 0.9997, 0.3333, 0.5418], ["N", 0.0, 0.5, 0.5289], ["N", 0.1667, 0.8333, 0.5289], ["N", 0.0, 0.0, 0.5289], ["N", 0.1667, 0.3333, 0.5289], ["N", 0.3333, 0.6667, 0.5289], ["N", 0.3333, 0.1667, 0.5289], ["N", 0.5, 0.5, 0.5289], ["N", 0.6667, 0.8333, 0.5289], ["N", 0.5, 0.0, 0.5289], ["N", 0.6667, 0.3333, 0.5289], ["N", 0.8333, 0.6667, 0.5289], ["N", 0.8333, 0.1667, 0.5289], ["Ga", 0.0, 0.5, 0.4872], ["Ga", 0.1667, 0.8333, 0.4872], ["Ga", 0.0, 0.0, 0.4872], ["Ga", 0.1667, 0.3333, 0.4872], ["Ga", 0.3333, 0.6667, 0.4872], ["Ga", 0.3333, 0.1667, 0.4872], ["Ga", 0.5, 0.5, 0.4872], ["Ga", 0.6667, 0.8333, 0.4872], ["Ga", 0.5, 0.0, 0.4872], ["Ga", 0.6667, 0.3333, 0.4872], ["Ga", 0.8333, 0.6667, 0.4872], ["Ga", 0.8333, 0.1667, 0.4872], ["N", 0.1667, 0.6667, 0.4735], ["N", 0.3333, 1.0, 0.4735], ["N", 0.1667, 0.1667, 0.4735], ["N", 0.3333, 0.5, 0.4735], ["N", 0.5, 0.8333, 0.4735], ["N", 0.5, 0.3333, 0.4735], ["N", 0.6667, 0.6667, 0.4735], ["N", 0.8333, 1.0, 0.4735], ["N", 0.6667, 0.1667, 0.4735], ["N", 0.8333, 0.5, 0.4735], ["N", 0.0, 0.8333, 0.4735], ["N", 1.0, 0.3333, 0.4735], ["Ga", 0.1667, 0.6667, 0.4318], ["Ga", 0.3333, 1.0, 0.4318], ["Ga", 0.1667, 0.1667, 0.4318], ["Ga", 0.3333, 0.5, 0.4318], ["Ga", 0.5, 0.8333, 0.4318], ["Ga", 0.5, 0.3333, 0.4318], ["Ga", 0.6667, 0.6667, 0.4318], ["Ga", 0.8333, 1.0, 0.4318], ["Ga", 0.6667, 0.1667, 0.4318], ["Ga", 0.8333, 0.5, 0.4318], ["Ga", 0.0, 0.8333, 0.4318], ["Ga", 1.0, 0.3333, 0.4318], ["N", 0.0, 0.5, 0.4182], ["N", 0.1667, 0.8333, 0.4182], ["N", 0.0, 0.0, 0.4182], ["N", 0.1667, 0.3333, 0.4182], ["N", 0.3333, 0.6667, 0.4182], ["N", 0.3333, 0.1667, 0.4182], ["N", 0.5, 0.5, 0.4182], ["N", 0.6667, 0.8333, 0.4182], ["N", 0.5, 0.0, 0.4182], ["N", 0.6667, 0.3333, 0.4182], ["N", 0.8333, 0.6667, 0.4182], ["N", 0.8333, 0.1667, 0.4182], ["Ga", 0.0, 0.5, 0.3765], ["Ga", 0.1667, 0.8333, 0.3765], ["Ga", 0.0, 0.0, 0.3765], ["Ga", 0.1667, 0.3333, 0.3765], ["Ga", 0.3333, 0.6667, 0.3765], ["Ga", 0.3333, 0.1667, 0.3765], ["Ga", 0.5, 0.5, 0.3765], ["Ga", 0.6667, 0.8333, 0.3765], ["Ga", 0.5, 0.0, 0.3765], ["Ga", 0.6667, 0.3333, 0.3765], ["Ga", 0.8333, 0.6667, 0.3765], ["Ga", 0.8333, 0.1667, 0.3765], ["N", 0.1667, 0.6667, 0.3629], ["N", 0.3333, 1.0, 0.3629], ["N", 0.1667, 0.1667, 0.3629], ["N", 0.3333, 0.5, 0.3629], ["N", 0.5, 0.8333, 0.3629], ["N", 0.5, 0.3333, 0.3629], ["N", 0.6667, 0.6667, 0.3629], ["N", 0.8333, 1.0, 0.3629], ["N", 0.6667, 0.1667, 0.3629], ["N", 0.8333, 0.5, 0.3629], ["N", 0.0, 0.8333, 0.3629], ["N", 1.0, 0.3333, 0.3629], ["H", 0.3333, 1.0, 0.3411], ["H", 0.1667, 0.1667, 0.3411], ["H", 0.3333, 0.5, 0.3411], ["H", 0.5, 0.8333, 0.3411], ["H", 0.6667, 0.6667, 0.3411], ["H", 0.6667, 0.1667, 0.3411], ["H", 0.8333, 0.5, 0.3411], ["H", 0.0, 0.8333, 0.3411], ["H", 1.0, 0.3333, 0.3411], ["Ga", 0.0027, 0.4987, 0.0002], ["Ga", 0.1645, 0.8303, 0.9996], ["Ga", 0.9976, 0.9993, 0.0037], ["Ga", 0.1684, 0.328, 0.9982], ["Ga", 0.3252, 0.66, 0.0007], ["Ga", 0.3315, 0.1641, 0.0025], ["Ga", 0.5022, 0.5072, 0.9993], ["Ga", 0.673, 0.8347, 0.0002], ["Ga", 0.4965, 0.0008, 0.9999], ["Ga", 0.6723, 0.3335, 0.0015], ["Ga", 0.8302, 0.6589, 0.9996], ["Ga", 0.8352, 0.1604, 0.9996], ["N", 0.1646, 0.6668, 0.0149], ["N", 0.3307, 0.9958, 0.0145], ["N", 0.1678, 0.1651, 0.0151], ["N", 0.3321, 0.4968, 0.0139], ["N", 0.499, 0.8317, 0.0108], ["N", 0.5029, 0.336, 0.0124], ["N", 0.6702, 0.6676, 0.0141], ["N", 0.8309, 0.9987, 0.0163], ["N", 0.6677, 0.1642, 0.013], ["N", 0.837, 0.4989, 0.0143], ["N", 0.9959, 0.8279, 0.0127], ["N", 0.001, 0.3287, 0.0126], ["Ga", 0.1663, 0.6667, 0.0556], ["Ga", 0.3326, 0.9987, 0.0557], ["Ga", 0.167, 0.1675, 0.056], ["Ga", 0.3329, 0.499, 0.0551], ["Ga", 0.5, 0.8329, 0.0544], ["Ga", 0.5007, 0.3347, 0.0549], ["Ga", 0.6674, 0.6669, 0.0553], ["Ga", 0.8326, 0.0001, 0.0565], ["Ga", 0.6674, 0.1662, 0.0551], ["Ga", 0.8347, 0.5006, 0.0556], ["Ga", 0.9994, 0.8319, 0.055], ["Ga", 0.0005, 0.3324, 0.0546], ["N", 0.0, 0.5, 0.069], ["N", 0.1667, 0.8333, 0.069], ["N", 0.0, 0.0, 0.069], ["N", 0.1667, 0.3333, 0.069], ["N", 0.3333, 0.6667, 0.069], ["N", 0.3333, 0.1667, 0.069], ["N", 0.5, 0.5, 0.069], ["N", 0.6667, 0.8333, 0.069], ["N", 0.5, 0.0, 0.069], ["N", 0.6667, 0.3333, 0.069], ["N", 0.8333, 0.6667, 0.069], ["N", 0.8333, 0.1667, 0.069], ["Ga", 0.0, 0.5, 0.1107], ["Ga", 0.1667, 0.8333, 0.1107], ["Ga", 0.0, 0.0, 0.1107], ["Ga", 0.1667, 0.3333, 0.1107], ["Ga", 0.3333, 0.6667, 0.1107], ["Ga", 0.3333, 0.1667, 0.1107], ["Ga", 0.5, 0.5, 0.1107], ["Ga", 0.6667, 0.8333, 0.1107], ["Ga", 0.5, 0.0, 0.1107], ["Ga", 0.6667, 0.3333, 0.1107], ["Ga", 0.8333, 0.6667, 0.1107], ["Ga", 0.8333, 0.1667, 0.1107], ["N", 0.1667, 0.6667, 0.1243], ["N", 0.3333, 1.0, 0.1243], ["N", 0.1667, 0.1667, 0.1243], ["N", 0.3333, 0.5, 0.1243], ["N", 0.5, 0.8333, 0.1243], ["N", 0.5, 0.3333, 0.1243], ["N", 0.6667, 0.6667, 0.1243], ["N", 0.8333, 1.0, 0.1243], ["N", 0.6667, 0.1667, 0.1243], ["N", 0.8333, 0.5, 0.1243], ["N", 0.0, 0.8333, 0.1243], ["N", 1.0, 0.3333, 0.1243], ["Ga", 0.1667, 0.6667, 0.166], ["Ga", 0.3333, 1.0, 0.166], ["Ga", 0.1667, 0.1667, 0.166], ["Ga", 0.3333, 0.5, 0.166], ["Ga", 0.5, 0.8333, 0.166], ["Ga", 0.5, 0.3333, 0.166], ["Ga", 0.6667, 0.6667, 0.166], ["Ga", 0.8333, 1.0, 0.166], ["Ga", 0.6667, 0.1667, 0.166], ["Ga", 0.8333, 0.5, 0.166], ["Ga", 0.0, 0.8333, 0.166], ["Ga", 1.0, 0.3333, 0.166], ["N", 0.0, 0.5, 0.1797], ["N", 0.1667, 0.8333, 0.1797], ["N", 0.0, 0.0, 0.1797], ["N", 0.1667, 0.3333, 0.1797], ["N", 0.3333, 0.6667, 0.1797], ["N", 0.3333, 0.1667, 0.1797], ["N", 0.5, 0.5, 0.1797], ["N", 0.6667, 0.8333, 0.1797], ["N", 0.5, 0.0, 0.1797], ["N", 0.6667, 0.3333, 0.1797], ["N", 0.8333, 0.6667, 0.1797], ["N", 0.8333, 0.1667, 0.1797], ["Ga", 0.0, 0.5, 0.2214], ["Ga", 0.1667, 0.8333, 0.2214], ["Ga", 0.0, 0.0, 0.2214], ["Ga", 0.1667, 0.3333, 0.2214], ["Ga", 0.3333, 0.6667, 0.2214], ["Ga", 0.3333, 0.1667, 0.2214], ["Ga", 0.5, 0.5, 0.2214], ["Ga", 0.6667, 0.8333, 0.2214], ["Ga", 0.5, 0.0, 0.2214], ["Ga", 0.6667, 0.3333, 0.2214], ["Ga", 0.8333, 0.6667, 0.2214], ["Ga", 0.8333, 0.1667, 0.2214], ["N", 0.1667, 0.6667, 0.235], ["N", 0.3333, 1.0, 0.235], ["N", 0.1667, 0.1667, 0.235], ["N", 0.3333, 0.5, 0.235], ["N", 0.5, 0.8333, 0.235], ["N", 0.5, 0.3333, 0.235], ["N", 0.6667, 0.6667, 0.235], ["N", 0.8333, 1.0, 0.235], ["N", 0.6667, 0.1667, 0.235], ["N", 0.8333, 0.5, 0.235], ["N", 0.0, 0.8333, 0.235], ["N", 1.0, 0.3333, 0.235], ["H", 0.3333, 1.0, 0.2567], ["H", 0.1667, 0.1667, 0.2567], ["H", 0.3333, 0.5, 0.2567], ["H", 0.5, 0.8333, 0.2567], ["H", 0.6667, 0.6667, 0.2567], ["H", 0.6667, 0.1667, 0.2567], ["H", 0.8333, 0.5, 0.2567], ["H", 0.0, 0.8333, 0.2567], ["H", 1.0, 0.3333, 0.2567], ["O", 0.1586, 0.9466, 0.7907], ["O", 0.8136, 0.2807, 0.7886], ["O", 0.3342, 0.2237, 0.8342], ["O", 0.1778, 0.1369, 0.8736], ["B", 0.7782, 0.8231, 0.7762], ["B", 0.7135, 0.4706, 0.9496], ["B", 0.1743, 0.2594, 0.8731], ["O", 0.6224, 0.0905, 0.8118], ["Y", 0.4391, 0.9628, 0.8511], ["Y", 0.3663, 0.3256, 0.6655], ["B", 0.4321, 0.4247, 0.7207], ["O", 0.528, 0.0581, 0.687], ["B", 0.7368, 0.4977, 0.6508], ["B", 0.7794, 0.6033, 0.7937], ["B", 0.4857, 0.6646, 0.6454], ["O", 0.0766, 0.2581, 0.8915], ["O", 0.3939, 0.8345, 0.8913], ["B", 0.2294, 0.6675, 0.8165], ["O", 0.3278, 0.1407, 0.963], ["O", 0.8709, 0.7152, 0.8968], ["B", 0.5021, 0.8331, 0.9057], ["O", 0.7047, 0.4817, 0.7305], ["O", 0.566, 0.1647, 0.8763], ["B", 0.4148, 0.0846, 0.6864], ["B", 0.9891, 0.7074, 0.8922], ["Y", 0.1355, 0.1289, 0.9311], ["Y", 0.1889, 0.643, 0.8827], ["O", 0.3521, 0.7451, 0.6985], ["O", 0.3832, 0.3326, 0.9144], ["O", 0.5355, 0.4724, 0.6985], ["Y", 0.9564, 0.1785, 0.7829], ["O", 0.637, 0.9585, 0.8485], ["O", 0.9858, 0.03, 0.9661], ["B", 0.8551, 0.0024, 0.9523], ["O", 0.014, 0.4944, 0.9613], ["O", 0.6672, 0.5018, 0.7796], ["Y", 0.6924, 0.1605, 0.9295], ["O", 0.7109, 0.7765, 0.8829], ["O", 0.8515, 0.7619, 0.7011], ["O", 0.1008, 0.3798, 0.8048], ["Y", 0.7206, 0.1088, 0.7219], ["B", 0.6623, 0.2759, 0.8653], ["O", 0.0333, 0.4257, 0.8669], ["O", 0.1575, 0.5186, 0.921], ["B", 0.615, 0.7754, 0.7348], ["B", 0.812, 0.1742, 0.6613], ["O", 0.2506, 0.9909, 0.8502], ["B", 0.9865, 0.3179, 0.8851], ["O", 0.4319, 0.2066, 0.6925], ["O", 0.5202, 0.5637, 0.962], ["O", 0.852, 0.1445, 0.8324], ["O", 0.4775, 0.4237, 0.7476], ["O", 0.6309, 0.4518, 0.9248], ["B", 0.4298, 0.124, 0.9511], ["O", 0.6575, 0.3734, 0.6369], ["O", 0.0375, 0.6964, 0.6964], ["O", 0.3655, 0.6771, 0.6366], ["O", 0.6204, 0.1177, 0.7607], ["O", 0.7549, 0.3858, 0.8545], ["Y", 0.1985, 0.7012, 0.6682], ["B", 0.6167, 0.4726, 0.7526], ["B", 0.711, 0.066, 0.8299], ["O", 0.9263, 0.0515, 0.6849], ["Y", 0.3438, 0.4972, 0.9347], ["O", 0.3123, 0.119, 0.6356], ["O", 0.4734, 0.5254, 0.6372], ["O", 0.2912, 0.9718, 0.6754], ["O", 0.1533, 0.9512, 0.9228], ["O", 0.0257, 0.6847, 0.8663], ["O", 0.8103, 0.627, 0.6384], ["O", 0.5094, 0.6822, 0.6765], ["O", 0.8483, 0.5762, 0.8138], ["B", 0.2642, 0.988, 0.6473], ["O", 0.153, 0.8055, 0.9612], ["O", 0.4882, 0.7094, 0.9153], ["B", 0.6626, 0.4795, 0.7029], ["O", 0.4964, 0.2029, 0.9268], ["O", 0.1426, 0.1517, 0.7724], ["O", 0.6831, 0.8941, 0.7186], ["O", 0.1004, 0.6374, 0.8084], ["O", 0.0651, 0.5185, 0.6343], ["B", 0.1209, 0.4436, 0.6477], ["Y", 0.7492, 0.848, 0.674], ["B", 0.5653, 0.0243, 0.661], ["O", 0.8293, 0.9564, 0.7821], ["B", 0.9408, 0.7234, 0.6986], ["O", 0.3027, 0.6064, 0.806], ["O", 0.7434, 0.4906, 0.6804], ["O", 0.7364, 0.8664, 0.9625], ["Y", 0.0278, 0.7926, 0.8245], ["O", 0.8675, 0.219, 0.6354], ["O", 0.2869, 0.7531, 0.8396], ["B", 0.3135, 0.3361, 0.8322], ["O", 0.9153, 0.8648, 0.855], ["O", 0.852, 0.2478, 0.6855], ["O", 0.2695, 0.6156, 0.9632], ["Y", 0.8126, 0.0101, 0.878], ["O", 0.1426, 0.4705, 0.6761], ["O", 0.6697, 0.7443, 0.7579], ["B", 0.498, 0.3293, 0.9213], ["O", 0.302, 0.3719, 0.7106], ["B", 0.6824, 0.1681, 0.7855], ["B", 0.1537, 0.0503, 0.781], ["Y", 0.6923, 0.7137, 0.9294], ["O", 0.1501, 0.1728, 0.6696], ["O", 0.6244, 0.9596, 0.9093], ["O", 0.8175, 0.1152, 0.9603], ["Y", 0.927, 0.4266, 0.8229], ["O", 0.7875, 0.6045, 0.9597], ["O", 0.1697, 0.366, 0.6346], ["O", 0.1946, 0.3165, 0.96], ["O", 0.6944, 0.0311, 0.6629], ["O", 0.0722, 0.7134, 0.9149], ["B", 0.0201, 0.0696, 0.6639], ["O", 0.2571, 0.3682, 0.8561], ["O", 0.933, 0.2118, 0.7389], ["Y", 0.0681, 0.2772, 0.7024], ["O", 0.4854, 0.673, 0.7262], ["O", 0.8558, 0.2369, 0.8958], ["O", 0.9671, 0.9816, 0.6402], ["B", 0.1287, 0.8321, 0.9346], ["O", 0.8837, 0.9972, 0.9223], ["O", 0.8344, 0.7481, 0.79], ["O", 0.6219, 0.7787, 0.6343], ["O", 0.705, 0.3538, 0.9615], ["O", 0.4926, 0.0511, 0.9609], ["O", 0.33, 0.4087, 0.8084], ["B", 0.2407, 0.4645, 0.8055], ["B", 0.2563, 0.1129, 0.8528], ["B", 0.441, 0.6994, 0.7002], ["O", 0.1852, 0.8594, 0.6345], ["B", 0.8311, 0.7809, 0.8756], ["B", 0.1399, 0.5464, 0.9491], ["O", 0.4917, 0.0001, 0.6371]]}, "structure_after_r2scan": {"lattice_angstrom": [[9.567, 5.524, 0.0], [-9.567, 5.524, 0.0], [0.0, 0.0, 46.929]], "sites_fractional": [["Ga", 0.0053, 0.4993, 0.5968], ["Ga", 0.166, 0.8353, 0.5953], ["Ga", 0.9957, 0.9986, 0.6005], ["Ga", 0.1651, 0.3367, 0.5963], ["Ga", 0.3349, 0.6679, 0.5975], ["Ga", 0.3298, 0.16, 0.5964], ["Ga", 0.4964, 0.5037, 0.5983], ["Ga", 0.6615, 0.8276, 0.5967], ["Ga", 0.5005, 0.9991, 0.5975], ["Ga", 0.6657, 0.3381, 0.5989], ["Ga", 0.8293, 0.6605, 0.5994], ["Ga", 0.8336, 0.1699, 0.5977], ["N", 0.1694, 0.6703, 0.5836], ["N", 0.3355, 0.9992, 0.5827], ["N", 0.1625, 0.1645, 0.5854], ["N", 0.3321, 0.5017, 0.5828], ["N", 0.4999, 0.8351, 0.5832], ["N", 0.495, 0.3334, 0.5853], ["N", 0.6669, 0.6628, 0.5837], ["N", 0.8302, 0.9989, 0.5856], ["N", 0.6652, 0.17, 0.5852], ["N", 0.837, 0.4994, 0.5846], ["N", 0.9944, 0.832, 0.5855], ["N", 0.9983, 0.332, 0.5825], ["Ga", 0.1676, 0.667, 0.5423], ["Ga", 0.3343, 1.0, 0.5418], ["Ga", 0.1654, 0.1661, 0.5431], ["Ga", 0.3336, 0.5006, 0.5421], ["Ga", 0.4997, 0.8336, 0.5423], ["Ga", 0.4995, 0.334, 0.5431], ["Ga", 0.6668, 0.6657, 0.5426], ["Ga", 0.8331, 1.0, 0.5433], ["Ga", 0.6665, 0.1674, 0.5432], ["Ga", 0.8341, 0.5002, 0.543], ["Ga", 0.998, 0.833, 0.5432], ["Ga", 0.9998, 0.3333, 0.5419], ["N", 0.0, 0.5, 0.5289], ["N", 0.1667, 0.8333, 0.5289], ["N", 0.0, 0.0, 0.5289], ["N", 0.1667, 0.3333, 0.5289], ["N", 0.3333, 0.6667, 0.5289], ["N", 0.3333, 0.1667, 0.5289], ["N", 0.5, 0.5, 0.5289], ["N", 0.6667, 0.8333, 0.5289], ["N", 0.5, 0.0, 0.5289], ["N", 0.6667, 0.3333, 0.5289], ["N", 0.8333, 0.6667, 0.5289], ["N", 0.8333, 0.1667, 0.5289], ["Ga", 0.0, 0.5, 0.4872], ["Ga", 0.1667, 0.8333, 0.4872], ["Ga", 0.0, 0.0, 0.4872], ["Ga", 0.1667, 0.3333, 0.4872], ["Ga", 0.3333, 0.6667, 0.4872], ["Ga", 0.3333, 0.1667, 0.4872], ["Ga", 0.5, 0.5, 0.4872], ["Ga", 0.6667, 0.8333, 0.4872], ["Ga", 0.5, 0.0, 0.4872], ["Ga", 0.6667, 0.3333, 0.4872], ["Ga", 0.8333, 0.6667, 0.4872], ["Ga", 0.8333, 0.1667, 0.4872], ["N", 0.1667, 0.6667, 0.4735], ["N", 0.3333, 1.0, 0.4735], ["N", 0.1667, 0.1667, 0.4735], ["N", 0.3333, 0.5, 0.4735], ["N", 0.5, 0.8333, 0.4735], ["N", 0.5, 0.3333, 0.4735], ["N", 0.6667, 0.6667, 0.4735], ["N", 0.8333, 1.0, 0.4735], ["N", 0.6667, 0.1667, 0.4735], ["N", 0.8333, 0.5, 0.4735], ["N", 0.0, 0.8333, 0.4735], ["N", 1.0, 0.3333, 0.4735], ["Ga", 0.1667, 0.6667, 0.4318], ["Ga", 0.3333, 1.0, 0.4318], ["Ga", 0.1667, 0.1667, 0.4318], ["Ga", 0.3333, 0.5, 0.4318], ["Ga", 0.5, 0.8333, 0.4318], ["Ga", 0.5, 0.3333, 0.4318], ["Ga", 0.6667, 0.6667, 0.4318], ["Ga", 0.8333, 1.0, 0.4318], ["Ga", 0.6667, 0.1667, 0.4318], ["Ga", 0.8333, 0.5, 0.4318], ["Ga", 0.0, 0.8333, 0.4318], ["Ga", 1.0, 0.3333, 0.4318], ["N", 0.0, 0.5, 0.4182], ["N", 0.1667, 0.8333, 0.4182], ["N", 0.0, 0.0, 0.4182], ["N", 0.1667, 0.3333, 0.4182], ["N", 0.3333, 0.6667, 0.4182], ["N", 0.3333, 0.1667, 0.4182], ["N", 0.5, 0.5, 0.4182], ["N", 0.6667, 0.8333, 0.4182], ["N", 0.5, 0.0, 0.4182], ["N", 0.6667, 0.3333, 0.4182], ["N", 0.8333, 0.6667, 0.4182], ["N", 0.8333, 0.1667, 0.4182], ["Ga", 0.0, 0.5, 0.3765], ["Ga", 0.1667, 0.8333, 0.3765], ["Ga", 0.0, 0.0, 0.3765], ["Ga", 0.1667, 0.3333, 0.3765], ["Ga", 0.3333, 0.6667, 0.3765], ["Ga", 0.3333, 0.1667, 0.3765], ["Ga", 0.5, 0.5, 0.3765], ["Ga", 0.6667, 0.8333, 0.3765], ["Ga", 0.5, 0.0, 0.3765], ["Ga", 0.6667, 0.3333, 0.3765], ["Ga", 0.8333, 0.6667, 0.3765], ["Ga", 0.8333, 0.1667, 0.3765], ["N", 0.1667, 0.6667, 0.3629], ["N", 0.3333, 1.0, 0.3629], ["N", 0.1667, 0.1667, 0.3629], ["N", 0.3333, 0.5, 0.3629], ["N", 0.5, 0.8333, 0.3629], ["N", 0.5, 0.3333, 0.3629], ["N", 0.6667, 0.6667, 0.3629], ["N", 0.8333, 1.0, 0.3629], ["N", 0.6667, 0.1667, 0.3629], ["N", 0.8333, 0.5, 0.3629], ["N", 0.0, 0.8333, 0.3629], ["N", 1.0, 0.3333, 0.3629], ["H", 0.3333, 1.0, 0.3411], ["H", 0.1667, 0.1667, 0.3411], ["H", 0.3333, 0.5, 0.3411], ["H", 0.5, 0.8333, 0.3411], ["H", 0.6667, 0.6667, 0.3411], ["H", 0.6667, 0.1667, 0.3411], ["H", 0.8333, 0.5, 0.3411], ["H", 0.0, 0.8333, 0.3411], ["H", 1.0, 0.3333, 0.3411], ["Ga", 0.0037, 0.5001, 0.0002], ["Ga", 0.1654, 0.8317, 0.9997], ["Ga", 0.9995, 0.0014, 0.0035], ["Ga", 0.1703, 0.3301, 0.998], ["Ga", 0.3259, 0.6614, 0.0006], ["Ga", 0.3336, 0.166, 0.0018], ["Ga", 0.503, 0.5098, 0.9991], ["Ga", 0.6743, 0.8367, 0.0003], ["Ga", 0.4982, 0.0033, 0.9996], ["Ga", 0.6732, 0.3359, 0.0014], ["Ga", 0.8309, 0.6607, 0.9994], ["Ga", 0.8373, 0.1628, 0.0004], ["N", 0.1655, 0.6681, 0.0149], ["N", 0.3322, 0.9977, 0.0142], ["N", 0.1702, 0.167, 0.0148], ["N", 0.3334, 0.4988, 0.0139], ["N", 0.5001, 0.8337, 0.0107], ["N", 0.5041, 0.3381, 0.0122], ["N", 0.6714, 0.6696, 0.0141], ["N", 0.833, 0.0004, 0.0164], ["N", 0.6693, 0.1666, 0.0131], ["N", 0.8382, 0.501, 0.0142], ["N", 0.997, 0.8297, 0.0127], ["N", 0.0032, 0.3311, 0.0128], ["Ga", 0.1663, 0.6668, 0.0556], ["Ga", 0.3328, 0.9991, 0.0555], ["Ga", 0.1675, 0.1679, 0.0558], ["Ga", 0.333, 0.4991, 0.0551], ["Ga", 0.5, 0.8333, 0.0543], ["Ga", 0.5006, 0.3349, 0.0548], ["Ga", 0.6675, 0.6671, 0.0553], ["Ga", 0.8329, 0.0002, 0.0566], ["Ga", 0.6674, 0.1665, 0.0552], ["Ga", 0.8348, 0.5009, 0.0556], ["Ga", 0.9994, 0.832, 0.055], ["Ga", 0.0011, 0.3329, 0.0547], ["N", 0.0, 0.5, 0.069], ["N", 0.1667, 0.8333, 0.069], ["N", 0.0, 0.0, 0.069], ["N", 0.1667, 0.3333, 0.069], ["N", 0.3333, 0.6667, 0.069], ["N", 0.3333, 0.1667, 0.069], ["N", 0.5, 0.5, 0.069], ["N", 0.6667, 0.8333, 0.069], ["N", 0.5, 0.0, 0.069], ["N", 0.6667, 0.3333, 0.069], ["N", 0.8333, 0.6667, 0.069], ["N", 0.8333, 0.1667, 0.069], ["Ga", 0.0, 0.5, 0.1107], ["Ga", 0.1667, 0.8333, 0.1107], ["Ga", 0.0, 0.0, 0.1107], ["Ga", 0.1667, 0.3333, 0.1107], ["Ga", 0.3333, 0.6667, 0.1107], ["Ga", 0.3333, 0.1667, 0.1107], ["Ga", 0.5, 0.5, 0.1107], ["Ga", 0.6667, 0.8333, 0.1107], ["Ga", 0.5, 0.0, 0.1107], ["Ga", 0.6667, 0.3333, 0.1107], ["Ga", 0.8333, 0.6667, 0.1107], ["Ga", 0.8333, 0.1667, 0.1107], ["N", 0.1667, 0.6667, 0.1243], ["N", 0.3333, 1.0, 0.1243], ["N", 0.1667, 0.1667, 0.1243], ["N", 0.3333, 0.5, 0.1243], ["N", 0.5, 0.8333, 0.1243], ["N", 0.5, 0.3333, 0.1243], ["N", 0.6667, 0.6667, 0.1243], ["N", 0.8333, 1.0, 0.1243], ["N", 0.6667, 0.1667, 0.1243], ["N", 0.8333, 0.5, 0.1243], ["N", 0.0, 0.8333, 0.1243], ["N", 1.0, 0.3333, 0.1243], ["Ga", 0.1667, 0.6667, 0.166], ["Ga", 0.3333, 1.0, 0.166], ["Ga", 0.1667, 0.1667, 0.166], ["Ga", 0.3333, 0.5, 0.166], ["Ga", 0.5, 0.8333, 0.166], ["Ga", 0.5, 0.3333, 0.166], ["Ga", 0.6667, 0.6667, 0.166], ["Ga", 0.8333, 1.0, 0.166], ["Ga", 0.6667, 0.1667, 0.166], ["Ga", 0.8333, 0.5, 0.166], ["Ga", 0.0, 0.8333, 0.166], ["Ga", 1.0, 0.3333, 0.166], ["N", 0.0, 0.5, 0.1797], ["N", 0.1667, 0.8333, 0.1797], ["N", 0.0, 0.0, 0.1797], ["N", 0.1667, 0.3333, 0.1797], ["N", 0.3333, 0.6667, 0.1797], ["N", 0.3333, 0.1667, 0.1797], ["N", 0.5, 0.5, 0.1797], ["N", 0.6667, 0.8333, 0.1797], ["N", 0.5, 0.0, 0.1797], ["N", 0.6667, 0.3333, 0.1797], ["N", 0.8333, 0.6667, 0.1797], ["N", 0.8333, 0.1667, 0.1797], ["Ga", 0.0, 0.5, 0.2214], ["Ga", 0.1667, 0.8333, 0.2214], ["Ga", 0.0, 0.0, 0.2214], ["Ga", 0.1667, 0.3333, 0.2214], ["Ga", 0.3333, 0.6667, 0.2214], ["Ga", 0.3333, 0.1667, 0.2214], ["Ga", 0.5, 0.5, 0.2214], ["Ga", 0.6667, 0.8333, 0.2214], ["Ga", 0.5, 0.0, 0.2214], ["Ga", 0.6667, 0.3333, 0.2214], ["Ga", 0.8333, 0.6667, 0.2214], ["Ga", 0.8333, 0.1667, 0.2214], ["N", 0.1667, 0.6667, 0.235], ["N", 0.3333, 1.0, 0.235], ["N", 0.1667, 0.1667, 0.235], ["N", 0.3333, 0.5, 0.235], ["N", 0.5, 0.8333, 0.235], ["N", 0.5, 0.3333, 0.235], ["N", 0.6667, 0.6667, 0.235], ["N", 0.8333, 1.0, 0.235], ["N", 0.6667, 0.1667, 0.235], ["N", 0.8333, 0.5, 0.235], ["N", 0.0, 0.8333, 0.235], ["N", 1.0, 0.3333, 0.235], ["H", 0.3333, 1.0, 0.2567], ["H", 0.1667, 0.1667, 0.2567], ["H", 0.3333, 0.5, 0.2567], ["H", 0.5, 0.8333, 0.2567], ["H", 0.6667, 0.6667, 0.2567], ["H", 0.6667, 0.1667, 0.2567], ["H", 0.8333, 0.5, 0.2567], ["H", 0.0, 0.8333, 0.2567], ["H", 1.0, 0.3333, 0.2567], ["O", 0.1324, 0.9313, 0.7872], ["O", 0.8123, 0.2847, 0.7878], ["O", 0.3091, 0.2053, 0.8271], ["O", 0.18, 0.1326, 0.8705], ["B", 0.767, 0.8201, 0.7782], ["B", 0.7127, 0.4744, 0.9493], ["B", 0.1751, 0.2541, 0.8699], ["O", 0.6228, 0.0962, 0.8116], ["Y", 0.4333, 0.9631, 0.8511], ["Y", 0.3628, 0.3245, 0.6653], ["B", 0.4286, 0.4244, 0.7203], ["O", 0.5258, 0.0588, 0.6867], ["B", 0.7352, 0.4969, 0.6509], ["B", 0.7704, 0.5969, 0.7942], ["B", 0.4851, 0.6636, 0.6453], ["O", 0.0816, 0.2563, 0.8893], ["O", 0.3912, 0.8466, 0.893], ["B", 0.2371, 0.6676, 0.8174], ["O", 0.3353, 0.147, 0.9623], ["O", 0.8686, 0.7199, 0.8967], ["B", 0.5015, 0.8458, 0.9068], ["O", 0.7003, 0.4812, 0.7307], ["O", 0.5234, 0.1837, 0.8677], ["B", 0.4126, 0.0855, 0.6864], ["B", 0.9878, 0.7127, 0.8925], ["Y", 0.1402, 0.1346, 0.9307], ["Y", 0.1898, 0.6487, 0.8831], ["O", 0.3557, 0.7527, 0.6975], ["O", 0.3829, 0.3328, 0.9141], ["O", 0.5326, 0.4721, 0.6984], ["Y", 0.95, 0.1764, 0.7817], ["O", 0.6397, 0.9798, 0.8508], ["O", 0.9908, 0.0346, 0.966], ["B", 0.8599, 0.0074, 0.9526], ["O", 0.0128, 0.4929, 0.9613], ["O", 0.6594, 0.4963, 0.7798], ["Y", 0.7074, 0.1735, 0.9311], ["O", 0.7096, 0.7844, 0.8833], ["O", 0.8545, 0.7638, 0.7005], ["O", 0.0971, 0.3831, 0.802], ["Y", 0.7153, 0.106, 0.721], ["B", 0.641, 0.2853, 0.861], ["O", 0.0416, 0.431, 0.8667], ["O", 0.1579, 0.5195, 0.9209], ["B", 0.61, 0.7748, 0.7353], ["B", 0.8098, 0.1742, 0.6611], ["O", 0.2384, 0.9789, 0.8456], ["B", 0.9943, 0.3221, 0.8845], ["O", 0.4302, 0.2074, 0.6927], ["O", 0.52, 0.569, 0.9619], ["O", 0.854, 0.157, 0.8326], ["O", 0.4722, 0.4227, 0.7474], ["O", 0.63, 0.4548, 0.9245], ["B", 0.4364, 0.1284, 0.9502], ["O", 0.6569, 0.3727, 0.6371], ["O", 0.037, 0.6932, 0.6959], ["O", 0.3647, 0.6762, 0.6366], ["O", 0.6198, 0.1168, 0.7602], ["O", 0.7608, 0.3829, 0.8558], ["Y", 0.1995, 0.7026, 0.6674], ["B", 0.6105, 0.4693, 0.7526], ["B", 0.7123, 0.0801, 0.8306], ["O", 0.9222, 0.0519, 0.6844], ["Y", 0.3462, 0.5016, 0.9341], ["O", 0.3126, 0.1202, 0.6356], ["O", 0.4726, 0.5244, 0.6371], ["O", 0.2888, 0.973, 0.6755], ["O", 0.1489, 0.952, 0.9233], ["O", 0.0273, 0.6926, 0.8667], ["O", 0.8084, 0.6267, 0.6386], ["O", 0.5084, 0.6815, 0.6765], ["O", 0.8455, 0.5702, 0.813], ["B", 0.2632, 0.989, 0.6473], ["O", 0.1563, 0.8081, 0.9613], ["O", 0.4893, 0.722, 0.9164], ["B", 0.6592, 0.4786, 0.7029], ["O", 0.5014, 0.2049, 0.9253], ["O", 0.1309, 0.1448, 0.7694], ["O", 0.6821, 0.8919, 0.7187], ["O", 0.107, 0.6443, 0.812], ["O", 0.0654, 0.5183, 0.6343], ["B", 0.1207, 0.4432, 0.6478], ["Y", 0.748, 0.8471, 0.6739], ["B", 0.5625, 0.024, 0.6609], ["O", 0.8209, 0.9537, 0.7848], ["B", 0.9423, 0.7234, 0.6979], ["O", 0.3028, 0.6081, 0.8028], ["O", 0.7412, 0.4901, 0.6807], ["O", 0.7405, 0.8716, 0.9629], ["Y", 0.0184, 0.7896, 0.8236], ["O", 0.8657, 0.2182, 0.6353], ["O", 0.3051, 0.7443, 0.8412], ["B", 0.2993, 0.3243, 0.8266], ["O", 0.912, 0.8686, 0.8548], ["O", 0.8489, 0.2481, 0.6853], ["O", 0.2684, 0.6146, 0.9633], ["Y", 0.815, 0.0182, 0.8783], ["O", 0.1417, 0.4704, 0.6762], ["O", 0.6613, 0.7449, 0.7592], ["B", 0.4989, 0.3301, 0.9204], ["O", 0.2987, 0.3726, 0.7102], ["B", 0.6818, 0.171, 0.7849], ["B", 0.1356, 0.0391, 0.7776], ["Y", 0.6927, 0.7213, 0.9295], ["O", 0.148, 0.1695, 0.6703], ["O", 0.6249, 0.9732, 0.9097], ["O", 0.824, 0.121, 0.9611], ["Y", 0.9292, 0.4254, 0.8227], ["O", 0.7869, 0.6081, 0.9595], ["O", 0.1683, 0.3639, 0.6348], ["O", 0.1986, 0.3213, 0.9598], ["O", 0.6915, 0.0308, 0.6629], ["O", 0.0676, 0.7147, 0.9156], ["B", 0.018, 0.0688, 0.6638], ["O", 0.2504, 0.3586, 0.8514], ["O", 0.9253, 0.2055, 0.7382], ["Y", 0.0649, 0.2761, 0.7025], ["O", 0.4809, 0.6743, 0.7261], ["O", 0.8657, 0.2436, 0.8964], ["O", 0.9665, 0.9814, 0.6401], ["B", 0.127, 0.8333, 0.935], ["O", 0.8849, 0.0028, 0.9225], ["O", 0.8185, 0.7412, 0.7923], ["O", 0.6215, 0.7781, 0.6342], ["O", 0.7053, 0.3579, 0.9614], ["O", 0.4998, 0.0577, 0.9608], ["O", 0.3219, 0.4042, 0.8038], ["B", 0.2377, 0.4658, 0.8019], ["B", 0.2463, 0.1029, 0.8479], ["B", 0.4408, 0.7022, 0.6997], ["O", 0.1841, 0.8605, 0.6344], ["B", 0.8287, 0.7865, 0.8756], ["B", 0.1394, 0.5456, 0.9491], ["O", 0.4884, 0.9983, 0.637]]}, "definitions": "The barrier for holes is the channel's valence edge less the insulator's, and that for electrons is the insulator's conduction edge less the channel's. By our own rule, the glass's valence edge passes over one filled level for every 20 anions, which in oxides usually puts it 0.2 to 0.7 eV under the highest, and with nitrogen can put it further. Its conduction edge passes over up to as many empty levels that are spread over fewer than ten atoms.", "run_times": ["r²SCAN and HSE06 on the channel's crystal (4 atoms): 11 s on 16 vCPUs (Intel Xeon).", "melt, quench and vibrations of the glass with PET-MAD, 6 runs (125 atoms): 1,434 to 1,742 s each on 4 vCPUs (Intel Xeon).", "r²SCAN relaxation of the glass in the DFT code, 6 runs (125 atoms): 213 to 490 s each on 16 vCPUs (AMD EPYC, Intel Xeon).", "levels of the glass in the DFT code, once with HSE06 and twice with dielectric-dependent PBE0, 6 runs (125 atoms): 249 to 910 s each on 16 vCPUs (AMD EPYC, Intel Xeon).", "melt and quench of the insulator on the channel with PET-MAD, 10 runs (302 atoms): 720 to 1,773 s each on 16 vCPUs (AMD EPYC, Intel Xeon).", "r²SCAN relaxation of the stack in the DFT code, 10 runs (392 atoms): 512 to 1,611 s each on 16 vCPUs (AMD EPYC, Intel Xeon)."]}